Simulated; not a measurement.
{"formula": "CoPdPtAu", "space_group": "P4mm", "property": "plasma frequency and Fermi velocity", "method": {"name": "r²SCAN", "program": "The DFT code and BoltzTraP2 26.3.1", "known_error": "In our tests on 28 metals, its plasma frequencies missed the measured ones by 13% in the median and were mostly too high, most of all in the magnets Fe and FeSn, at 1.7 and 2.6 times the measured."}, "notes": ["BoltzTraP2 interpolated the bands from 429 irreducible k-points. The sums over the Fermi surface are at 300 K, without spin–orbit coupling. The plasma frequency is Drude's, unscreened. All electrons are taken to have one mean free path λ, which isn't calculated. Correlations that make electrons heavier are left out.", "These are the figures of the magnetic order that is given, and can change much with that order.", "The remaining notes are on the crystal's structure and ground state.", "r²SCAN puts the magnetic metals Cr, Fe and Co too low in energy beside many of their compounds, so one that has been made can seem unstable, most of all where that element is among its competing phases.", "r²SCAN can give a metal moments that are too large, or that the real one lacks, and can choose the wrong order."], "caution": "The crystal's structure or ground state is in some doubt; see the notes after the results.", "values": {"plasma_frequency_eV": 5.05, "rms_fermi_velocity_1e5_m_per_s": 5.3, "resistivity_times_mean_free_path_1e-16_ohm_m2": 11.0, "lowest_plasma_frequency_eV": 3.28, "highest_plasma_frequency_eV": 5.73, "resistivity_times_mean_free_path_along_best_axis_1e-16_ohm_m2": 8.54, "resistivity_times_mean_free_path_along_worst_axis_1e-16_ohm_m2": 26.6}, "structure": {"cell": {"a": 2.789, "c": 7.648}, "sites": [["Co", "1a", 0, 0, 0], ["Pd", "1b", 0.5, 0.5, 0.2235], ["Pt", "1b", 0.5, 0.5, 0.781], ["Au", "1a", 0, 0, 0.4978]], "relaxed_in": "r²SCAN", "starting_structure": "a calculated one from the Alexandria database"}, "ground_state": {"method": "r²SCAN", "program": "dft", "energy_above_hull_meV_per_atom": 73, "magnetic_order": "antiferromagnetic", "kind_of_order_is_decided_in_this_method": false}, "notes_on_the_results": {"notes": ["The plasma frequency is 5.73 eV in the ab plane and 3.28 along c, with a root mean square of 5.05. On their own k-mesh, these sums have 0.52 states per eV and atom at the Fermi level.", "The resistivity times λ is 8.54 × 10⁻¹⁶ Ω m² in the ab plane and 26.6 along c, with a harmonic mean of 11.0.", "The remaining notes are on the crystal's structure and ground state.", "The magnetic order is undecided, since the lowest states are too close to rank with confidence.", "Against the structure on which the magnetic orders were first compared, the lowest one's relaxation strains the crystal by up to 1.8%."]}, "run_times": {"this_property": ["r²SCAN single point with band energies, 5 runs (8 atoms, 1,734 k-points, spin-polarised): from 41 s (bands at 180 k-points) to 68 s (bands at 429 k-points) on 16 vCPUs, summing to 4.7 min.", "BoltzTraP2, band interpolation and Boltzmann transport, 3 runs (8 atoms, 28 bands): from 11 s (77 irreducible k-points) to 14 s (429 irreducible k-points) on 4 vCPUs (Intel Xeon), summing to 38 s.", "Together these used 78 vCPU-minutes."]}}